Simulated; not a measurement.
{"formula": "Na2WTe4O12", "space_group": "C2/c", "property": "lattice thermal conductivity", "of": {"temperature_K": 300}, "method": {"name": "the phonons' Boltzmann equation with three-phonon, four-phonon and isotope scattering, and wave-like tunnelling between branches, on forces from r²SCAN", "program": "The DFT code, phono3py 4.13 and FourPhonon 1.3, with our own scripts for the force constants", "known_error": "In our test of r²SCAN near 300 K on 44 crystals that are bonded in three dimensions, it lay typically 13% above single crystals' measured values and 50% above polycrystals', and one in ten was off by a factor of 2."}, "notes": ["The conductivity is a mean over directions, for the perfect lattice as it is at 0 K, whether or not that survives to this temperature.", "The force constants were fitted to the forces in 70 randomly displaced supercells, with Born charges found by perturbation theory with r²SCAN.", "The strongest bonds set the cubic forces' share, which says little of a loosely held atom.", "The carriers' medians are weighted by the heat that each mode carries, and that of the free path needn't be the product of the other two. These medians follow whichever modes still carry the heat, so more scattering can raise them.", "Branches are counted from the lowest at each wavevector.", "The phonons' mesh has 126 wavevectors, and a listed mode's share of the heat is that of all its equivalent wavevectors together. The modes nearest Γ also stand for the longer waves that the mesh misses, so their shares, and those of the lowest frequencies, depend on the mesh.", "Tunnelling between branches is in the conductivity, and is left out of the shares of the heat and of the medians.", "An element's sites are numbered in the order in which the structure lists them.", "Wavevectors q are in the reciprocal axes of the conventional cell.", "The values leave out spin–orbit coupling.", "The remaining notes are on the crystal's structure and ground state.", "In a wide-gap oxide of Ti, V, Nb, Ta, Mo or W, the gap in r²SCAN is typically 0 to 15% below the measured edge of absorption, by our tests."], "structure": {"cell": {"a": 17.386, "b": 5.754, "c": 11.294, "beta": 104.73}, "sites": [["Na", "8f", 0.2117, 0.2347, 0.2661], ["W", "4e", 0, 0.3378, 0.25], ["Te", "8f", 0.0954, 0.2146, 0.5971], ["Te", "8f", 0.1561, 0.3234, 0.936], ["O", "8f", 0.0134, 0.3777, 0.6361], ["O", "8f", 0.0246, 0.1437, 0.1442], ["O", "8f", 0.1092, 0.398, 0.339], ["O", "8f", 0.1596, 0.1484, 0.7533], ["O", "8f", 0.1628, 0.4876, 0.5899], ["O", "8f", 0.2431, 0.0741, 0.0731]], "relaxed_in": "r²SCAN", "starting_structure": "a measured one from the Crystallography Open Database"}, "values": {"conductivity_W_per_m_K": 1.2, "conductivity_by_axis_W_per_m_K": {"a": 1.4, "b": 1.0, "c": 1.2}, "principal_conductivities_W_per_m_K": [1.0, 1.2, 1.4], "isotopically_pure_conductivity_W_per_m_K": 1.2, "conductivity_in_100_nm_grains_W_per_m_K": 1.1, "conductivity_by_axis_within_one_100_nm_grain_W_per_m_K": {"a": 1.3, "b": 0.96, "c": 1.1}, "frequency_below_which_heat_is_carried_in_100_nm_grains_cm-1": {"50%": 43, "90%": 295}, "percent_of_heat_by_the_lowest_three_branches_in_100_nm_grains": 57, "lattice_thermal_diffusivity_mm2_per_s": 0.54, "isochoric_heat_capacity_MJ_per_m3_K": 2.27, "heat_carriers": {"median_free_path_nm": 8.9, "median_speed_km_per_s": 1.7, "median_lifetime_ps": 4.5, "percent_of_heat_capacity_that_carries_half_the_heat": 0.88}, "frequency_below_which_heat_is_carried_cm-1": {"50%": 37, "90%": 267}, "percent_of_heat_by_frequency_cm-1": {"0 to 100": 77, "100 to 200": 9, "200 to 300": 5, "300 to 400": 3, "400 to 500": 0, "500 to 600": 1, "over 600": 4}, "percent_of_heat_by_branch": {"1": 22, "2": 24, "3": 16, "4": 3, "5": 3, "6": 2, "7 to 114": 30}, "modes_that_carry_the_most_heat": [{"branch": 3, "at": "q = (1/3, 0, 0)", "equivalent_wavevectors": 2, "frequency_cm-1": 27, "speed_km_per_s": 3.9, "lifetime_ps": 11, "percent_of_heat": 3.4}, {"branch": 2, "at": "q = (1/3, 1/7, 0)", "equivalent_wavevectors": 4, "frequency_cm-1": 22, "speed_km_per_s": 2.4, "lifetime_ps": 11, "percent_of_heat": 3.0}, {"branch": 1, "at": "q = (0, 1/7, 1/3)", "equivalent_wavevectors": 4, "frequency_cm-1": 22, "speed_km_per_s": 2.2, "lifetime_ps": 9.0, "percent_of_heat": 2.5}, {"branch": 1, "at": "q = (1/3, 1/7, 0)", "equivalent_wavevectors": 4, "frequency_cm-1": 18, "speed_km_per_s": 2.0, "lifetime_ps": 12, "percent_of_heat": 2.4}, {"branch": 2, "at": "q = (1/3, 0, 0)", "equivalent_wavevectors": 2, "frequency_cm-1": 15, "speed_km_per_s": 2.3, "lifetime_ps": 21, "percent_of_heat": 2.3}, {"branch": 3, "at": "q = (1/3, 1/7, 0)", "equivalent_wavevectors": 4, "frequency_cm-1": 37, "speed_km_per_s": 3.0, "lifetime_ps": 5.0, "percent_of_heat": 2.2}, {"branch": 1, "at": "q = (1/3, 0, 0)", "equivalent_wavevectors": 2, "frequency_cm-1": 14, "speed_km_per_s": 2.2, "lifetime_ps": 22, "percent_of_heat": 2.2}, {"branch": 3, "at": "q = (0, 1/7, 0)", "equivalent_wavevectors": 2, "frequency_cm-1": 26, "speed_km_per_s": 2.9, "lifetime_ps": 8.6, "percent_of_heat": 2.2}], "heat_capacity_weighted_anharmonic_linewidth_percent_of_frequency": 4.0, "cubic_forces_at_classical_thermal_displacements_percent_of_harmonic": 16, "four_phonon_percent_of_heat_carrying_phonons_scattering": 14, "tunnelling_percent_of_conductivity": 40}, "ground_state": {"method": "r²SCAN", "program": "dft", "energy_above_hull_meV_per_atom": 0, "magnetic_order": "none"}, "notes_on_the_results": {"notes": ["The direction of the lowest principal value lies along b.", "The conductivity would be 11% higher without four-phonon scattering, and unchanged in the relaxation-time approximation.", "Our own correction for the longest sound waves, which phono3py's mesh samples poorly, gives 10% of the conductivity.", "The grains' walls are taken to scatter every phonon. The conductivity in grains includes 0.49 W/(m K) of tunnelling, which was calculated again with the walls' scattering added to the modes' widths. The values by axis within one grain include tunnelling.", "Tunnelling isn't calculated again for the mean values without four-phonon scattering and with one isotope of each element, but is held at 0.49 W/(m K).", "By the fitted force constants, the lowest optical mode at Γ is 44 cm⁻¹, with 39% of its kinetic energy on W, 30% on Te (25% on Te1) and 27% on O (15% on O2); and the lowest mode of the waves that double the cell, at q = (0, 0, 1/2), is 23 cm⁻¹, with 50% of its kinetic energy on Te (30% on Te1 and 20% on Te2), 25% on W and 21% on O. Under 40 cm⁻¹ the fit can be off by tens of cm⁻¹, and can hide a weak instability. A mode can be low because its atoms are heavy, so these shares needn't show which atom is held most loosely.", "A separate calculation of its harmonic spectrum, by frozen waves, found no imaginary mode at its own wavevectors."]}, "run_times": {"this_property": ["Drawing of randomly displaced supercells: 4 s on 4 vCPUs (AMD EPYC).", "r²SCAN single point, 72 runs: from 6 s (114 atoms, 2 k-points) to 97 s (190 atoms, 4 k-points) on 16 vCPUs, summing to 35 min.", "r²SCAN single point, 2 runs (114 atoms, 1 k-point): 33 to 34 s each on 4 vCPUs (Intel Xeon).", "r²SCAN DFPT permittivity and Born charges with their ground state (38 atoms, 25 k-points, further k-points of its own for the field's response): 20 s on 16 vCPUs (AMD EPYC).", "phono3py and FourPhonon, phonon Boltzmann transport with three-phonon scattering and randomly sampled four-phonon processes, after a fit of force constants to given forces (38 atoms, 126 three-phonon q-points): 13 min on 16 vCPUs (Intel Xeon).", "Together these used 13 vCPU-hours."]}}